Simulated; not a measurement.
{"formula": "K2SrZrSe4", "space_group": "P2/m", "property": "spin–orbit splittings at the band edges", "method": {"name": "r²SCAN with spin–orbit coupling", "program": "dft", "known_error": "In our tests on 11 semiconductors with no atom heavier than tellurium, r²SCAN's split-off energies were typically 5% under the measured ones (in Carrier and Wei, arXiv:cond-mat/0403409), while its gaps are usually too narrow, and its spin splittings have had only one test against measurement (Sakano et al., arXiv:1205.3005)."}, "notes": ["The bands, and so the gap, were made self-consistent with spin–orbit coupling, with no atom moved.", "The crystal has an inversion, which with time reversal keeps every level twofold, so no band's spins are split."], "caution": "Some of these results are doubtful; see the notes after them.", "values": {"r²SCAN_gap_without_the_coupling_eV": 1.1, "r²SCAN_gap_with_the_coupling_eV": 1.04, "valence_top_at": "Γ", "conduction_bottom_at": "Γ", "valence_spin_splitting_meV": 0, "valence_spin_splitting_coefficient_α_eV_Å": 0, "conduction_spin_splitting_meV": 0, "conduction_spin_splitting_coefficient_α_eV_Å": 0}, "structure": {"cell": {"a": 7.411, "b": 4.153, "c": 7.875, "beta": 107.21}, "sites": [["K", "1a", 0, 0, 0], ["K", "1e", 0.5, 0.5, 0], ["Sr", "1f", 0, 0.5, 0.5], ["Zr", "1g", 0.5, 0, 0.5], ["Se", "2m", 0.2726, 0, 0.7096], ["Se", "2n", 0.2919, 0.5, 0.2979]], "relaxed_in": "r²SCAN+rVV10", "starting_structure": "a calculated one from the Alexandria database"}, "ground_state": {"method": "r²SCAN+rVV10", "program": "dft", "energy_above_hull_meV_per_atom": 27, "magnetic_order": "none"}, "notes_on_the_results": {"notes": ["Without the coupling, the valence edge at Γ has three levels within 527 meV. With it, the second pair of levels there lies 293 meV lower than the first, and the third 685 meV lower. The closest fit to one threefold level has a split-off energy of 380 meV. That doesn't count as a value, since levels so far apart may be unrelated, and fit by chance.", "Without the coupling, the conduction edge isn't a threefold level that lies clear of the other bands, so it gets no split-off energy.", "The remaining notes are on the crystal's structure and ground state.", "At its size, the gap in r²SCAN+rVV10 is typically 20 to 40% too narrow, by our tests, and can be under half the real one."]}, "run_times": {"this_property": ["r²SCAN single point, 2 runs (8 atoms): 6 s (36 k-points) and 17 s (168 k-points) on 4 vCPUs (Intel Xeon).", "r²SCAN single point with band energies, 2 runs (8 atoms, 36 k-points): 12 s (bands at 41 k-points) and 13 s (bands at 108 k-points) on 4 vCPUs (Intel Xeon).", "r²SCAN+SOC single point with band energies (8 atoms, 36 k-points, with a search for the band edges over many further k-points): 5 s on 16 vCPUs (AMD EPYC).", "Together these used 4.5 vCPU-minutes."]}}